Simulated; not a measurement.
{"what": "the F 1s, Si 2p and O 1s XPS lines at a defect", "defect": "one of the stack's own Si–Si bonds", "passivant": "2 F", "place": "1.9 Å into the Si from interface 1, Si(001) under SiO₂", "stack": "SiO₂ on Si(001) (model 2)", "series": ["XPS lines: the passivants of one bond (at Si5–Si120, one of the stack's own Si–Si bonds) in a stack of SiO₂ on Si(001) (model 2), by the passivant"], "model": "The clean cell has 257 atoms and is 12.2 × 12.2 Å in the plane. It repeats 18 Å of Si and 12 Å of amorphous SiO₂, with no vacuum. In the plane the Si has r²SCAN's lattice constant (a = 5.444 Å). The film is one small, fully bonded network of about 2.2 g/cm³, which stands in for the glass. The channel's atoms with one, two and three bonds to O number 5, 4 and 3 at interface 1, and 3, 4 and 5 at interface 2. The cell is one of 48 networks that were annealed by switching bonds under a model of springs, with six H atoms on chosen sorts of site. The learned potential PET-MAD relaxed the lowest, and r²SCAN chose among eight for a low energy, a clean gap, a small field in the channel and a usual density. The cell was aged until 47 anneals and pushes with PET-MAD proposed nothing that r²SCAN put 0.01 eV lower. r²SCAN then relaxed its atoms and its period. A real interface has many local structures, and this is only one.", "method": "XPS binding energies by ΔSCF in VASP 6.6.1, with plane waves to 420 eV and PAW potentials, in the screened hybrid HSE06, the meta-GGA r²SCAN and the GGA PBEsol, each self-consistent. A binding energy is the total energy with one core electron taken from one atom, less the ground state's, with the atoms held. The valence electrons relax about the hole. The hole is spherical and has no spin, and the other core electrons are frozen, so there are no multiplets, spin–orbit splittings, satellites or widths. The structures were relaxed beforehand in our DFT code's HSE06. The runs have the one k-point (¼, ¼, ¼). The electron leaves the cell, and the hole's periodic images are removed by this study's own solution of Komsa and Pasquarello's model, with the layers' calculated optical permittivities. That leaves a lone hole at its nearest interface, with the thick layer on each side going on for ever, and with any layer of under 8.5 Å between them as it is. No layer has free carriers. The defect has the lowest form that a search found near its site, from starts that were built by rule or proposed by learned potentials. It's named as it was built, and its bonds show what it became. Only a few of the added and near atoms have a hole. Most near ones were picked for a bond to an added atom or for the largest change of their potential in our DFT code, so they aren't typical. Each charge has the spin that a search for lower electronic states found in our DFT code, and keeps it with the hole. Of the charges that stayed at the defect, those given are up to three that HSE06 has lowest as the Fermi level crosses the gap of Si, with the one at its top, and the neutral one of a bare O vacancy. None under −4 was tried, and those over +4 only for some impurities and added protons. The defect's own images are removed by that model too, with static permittivities, and its cell is lined up with the clean stack at the far atoms. The PAW files are F, H, O and Si_GW. VASP's warning from BRMIX comes once, as a charged cell's run starts from neutral atoms' densities, and is harmless there. Where mixing didn't settle, a run went on by direct minimisation, and any error from FEXCP is that first try's.", "known_errors": "Against measurements, this study's HSE06 values (r²SCAN's at metals) were off on average by 0.32 eV (28.4%) in 55 shifts of atoms at interfaces or defects (with the right sign in 50 of the 51 of 0.3 eV or more), 0.33 eV (12.1%) in 16 shifts between layers (with the right sign in 16 of the 16 of 0.3 eV or more) and 0.42 eV (42% of a typical shift of 1 eV) in 38 lines counted from another element's or from a metal's Fermi level. Our marks are 25% with nine right signs in ten for each of the first two groups, and 0.5 eV for the third. By those, the first misses. Without GeO₂'s values, whose miss led us to change Ge's PAW file, the first group was 0.29 eV (26.6%) off, and the first misses. 49 more measured values have no calculated one. A measured peak's assignment to a bonding is itself often inferred, and some were measured on another shell, as Ga's and Ge's 3d. Of the shifts in the first two groups, Si's 36 were 0.20 eV (10.8%) off; O's 12 were 0.50 eV (32.1%) off. As a test of the frozen core, HSE06's shifts between gas molecules were set against all-electron ΔSCF in PySCF: F 1s was, on average over 9 shifts, 0.05 eV (3%) off, mostly too large; Si 2p was, on average over 5 shifts, 0.26 eV (12%) too large; O 1s was, on average over 15 shifts, 0.02 eV (1%) off. In r²SCAN, a cell of twice the area moved six shifts in three clean stacks by up to 0.04 eV (4% of a shift of 1 eV), and a 4 × 4 mesh of k-points by up to 0.01. A shift between two layers includes this model's interface dipole. Its error can only be judged from the band offsets, which have the functional's own error too. In our DFT code's HSE06 its barrier for holes from Si into amorphous SiO₂, as a mean over its interfaces, is 0.73 eV (16%) under the median of 4 laboratories' measurements. Over this study's defects the size checks average 0.02, 0.03 and 0.07 eV at charges 0, ±1 and ±2 (about 9, 3 and 6% of the initial-state changes), though far-reaching forms have none. At ±3 and ±4, where few have one, the correction for the defect's images averages 0.4 eV (25%). No higher charge has one, so those are the least sure. ", "conventions": "A shift is positive where the binding energy is higher, and counts from a layer's mean line in the clean stack: Si 2p from that of the Si and O 1s from that of the amorphous SiO₂. A mean line is that of the layer's regular inner atoms, with their mean initial state and the mean screening of up to three of them. A shift's initial-state part is that of the core's Kohn–Sham level in the ground state, and its final-state part is the rest, which comes from how the hole is screened. Each binding energy is calculated as a difference from the same line in a gas, and put on an absolute scale by the measured F 1s at 694.23 eV in HF (as given in Huang, J. Chem. Theory Comput., 20, 7990, 2024), Si 2p at 107.3 eV in SiH₄ (as given in Ozaki, arXiv:1607.05544, 2016) and O 1s at 539.9 eV in H₂O (as given in Huang, J. Chem. Theory Comput., 20, 7990, 2024). A shift uses no measured value. The valence edge of Si is its bulk's, at the layer's middle in the clean stack, in each functional's own bands, and a crystal's includes spin–orbit coupling. Its distance from this cell's last filled level is our DFT code's, with r²SCAN's for PBEsol. A measurement from the Fermi level is higher by that level's height over the edge. An IAO charge is an atom's charge in our DFT code's intrinsic atomic orbitals, in HSE06, without the hole. Atoms keep their numbers in the clean stack. A depth counts from the plane that divides two layers, which an interface's own atoms can lie on either side of. Both interfaces are Si(001) under SiO₂. Added atoms follow the last. A change is an atom's binding energy with the defect, less its own in the clean stack. Places in Å count from the defect's centre, with z across the layers.", "mean_lines_of_the_clean_stack": [{"line": "Si 2p", "layer": "Si", "inner_atoms": 90, "of_which_a_hole_counts_in_the_mean": 1, "shift_eV": "the zero", "Si 2p binding energy from the valence edge of Si, eV": {"HSE06": 99.14, "r²SCAN": 99.29, "PBEsol": 99.61}, "standard_deviation_of_their_initial_state_shifts_in_PBEsol_eV": 0.09, "slope_of_the_layer's_initial_state_shifts_along_z_in_PBEsol_eV_per_nm": -0.01, "part of the line that is screening by the other layers, in the continuum model, eV": 0.02}, {"line": "Si 2p", "layer": "amorphous SiO₂", "inner_atoms": 15, "of_which_a_hole_counts_in_the_mean": 3, "shift_eV": {"HSE06": 4.08, "r²SCAN": 4.19, "PBEsol": 3.8}, "Si 2p binding energy from the valence edge of Si, eV": {"HSE06": 103.22, "r²SCAN": 103.48, "PBEsol": 103.42}, "standard_deviation_of_their_initial_state_shifts_in_PBEsol_eV": 0.16, "slope_of_the_layer's_initial_state_shifts_along_z_in_PBEsol_eV_per_nm": 0.08, "part of the line that is screening by the other layers, in the continuum model, eV": -0.25}, {"line": "O 1s", "layer": "amorphous SiO₂", "inner_atoms": 32, "of_which_a_hole_counts_in_the_mean": 3, "shift_eV": "the zero", "O 1s binding energy from the valence edge of Si, eV": {"HSE06": 532.24, "r²SCAN": 532.57, "PBEsol": 532.74}, "standard_deviation_of_their_initial_state_shifts_in_PBEsol_eV": 0.11, "slope_of_the_layer's_initial_state_shifts_along_z_in_PBEsol_eV_per_nm": 0.08, "part of the line that is screening by the other layers, in the continuum model, eV": -0.23}], "the_same_atoms_in_the_clean_stack": [{"atom": "Si120", "place": "2.6 Å into the Si from interface 1", "bonds_angstrom": {"O256": 1.694, "Si109": 2.358, "Si107": 2.373, "Si5": 2.438}, "iao_charge": 0.48, "Si 2p shift, eV": {"HSE06": 1.04, "r²SCAN": 1.03, "PBEsol": 0.9}, "parts_of_PBEsol's_shift_eV": {"initial_state": 0.67, "final_state": 0.23}}, {"atom": "Si5", "place": "1.3 Å into the Si from interface 1", "bonds_angstrom": {"O226": 1.615, "O238": 1.634, "Si111": 2.421, "Si120": 2.438}, "iao_charge": 1.03, "Si 2p shift, eV": {"HSE06": 1.71, "r²SCAN": 1.74, "PBEsol": 1.54}, "parts_of_PBEsol's_shift_eV": {"initial_state": 0.9, "final_state": 0.64}}, {"atom": "O254", "place": "0.5 Å into the amorphous SiO₂ from interface 1", "bonds_angstrom": {"Si1": 1.62, "Si127": 1.647}, "bond_angles_degrees": [163], "iao_charge": -0.9, "O 1s shift, eV": {"HSE06": -0.84, "r²SCAN": -0.84, "PBEsol": -0.84}, "parts_of_PBEsol's_shift_eV": {"initial_state": 0.14, "final_state": -0.98}}], "with_the_defect": [{"charge": "0", "net_spin_moment_mu_B": 0, "Fermi levels at which our DFT code's HSE06 has it lowest of the charges that stayed at the defect, in eV over the valence edge of Si where that layer comes nearest, in a gap of 1.13 eV": [0.0, 1.13], "place": "1.1 Å into the Si from interface 1", "new_bonds_angstrom": {"Si5–F259": 1.62, "Si120–F258": 1.6}, "broken_bonds_angstrom": {"Si5–Si120": 3.99}, "atoms_with_a_hole": [{"atom": "F259", "which": "added", "place": "0.2 Å into the amorphous SiO₂ from interface 1", "bonds_angstrom": {"Si5": 1.615}, "iao_charge": -0.55, "F 1s binding energy from the valence edge of Si, eV": {"HSE06": 685.38, "r²SCAN": 685.77, "PBEsol": 685.83}}, {"atom": "Si120", "which": "bonded to the added F", "place": "2.7 Å into the Si from interface 1", "bonds_angstrom": {"F258": 1.596, "O256": 1.643, "Si107": 2.353, "Si109": 2.373}, "iao_charge": 1.1, "Si 2p shift, eV": {"HSE06": 2.0, "r²SCAN": 2.03, "PBEsol": 1.79}, "parts_of_PBEsol's_shift_eV": {"initial_state": 1.12, "final_state": 0.67}, "change_eV": {"HSE06": 0.96, "r²SCAN": 1.0, "PBEsol": 0.89}, "parts_of_PBEsol's_change_eV": {"initial_state": 0.45, "final_state": 0.44}}, {"atom": "Si5", "which": "bonded to the added F", "place": "0.6 Å into the Si from interface 1", "bonds_angstrom": {"O226": 1.589, "O238": 1.608, "F259": 1.615, "Si111": 2.38}, "iao_charge": 1.51, "Si 2p shift, eV": {"HSE06": 2.69, "r²SCAN": 2.76, "PBEsol": 2.44}, "parts_of_PBEsol's_shift_eV": {"initial_state": 1.29, "final_state": 1.15}, "change_eV": {"HSE06": 0.98, "r²SCAN": 1.02, "PBEsol": 0.9}, "parts_of_PBEsol's_change_eV": {"initial_state": 0.39, "final_state": 0.51}}, {"atom": "O254", "which": "4.6 Å from the defect's centre", "place": "0.5 Å into the amorphous SiO₂ from interface 1", "bonds_angstrom": {"Si1": 1.629, "Si127": 1.654}, "bond_angles_degrees": [157], "iao_charge": -0.9, "O 1s shift, eV": {"HSE06": -0.91, "r²SCAN": -0.91, "PBEsol": -0.91}, "parts_of_PBEsol's_shift_eV": {"initial_state": 0.08, "final_state": -0.99}, "change_eV": {"HSE06": -0.07, "r²SCAN": -0.07, "PBEsol": -0.07}, "parts_of_PBEsol's_change_eV": {"initial_state": -0.06, "final_state": -0.01}}], "near_atoms_angstrom": {"Si5": [1.17, 0.01, 0.52], "O238": [0.57, -1.39, 0.0], "F258": [-1.43, 0.44, -0.26], "O226": [0.2, 0.59, 1.63], "Si120": [-2.21, 0.06, -1.59], "Si111": [2.18, 1.31, -1.21], "F259": [2.46, -0.52, 1.33], "Si153": [-0.89, 1.55, 2.32], "Si128": [1.43, -2.72, -0.49], "Si109": [-1.09, -1.65, -2.8], "O215": [-2.4, 0.97, 2.3], "O211": [-0.89, 2.97, 1.57], "O256": [-3.67, -0.44, -1.03], "Si107": [-2.29, 2.13, -2.72], "Si127": [4.25, 1.24, -0.01], "O202": [2.41, 1.0, 3.66], "O254": [4.05, 1.62, 1.59], "Si168": [5.04, -1.03, -0.32], "Si1": [3.92, 1.35, 3.19], "O221": [3.78, -3.47, 1.63], "Si115": [-5.15, -0.92, -1.64], "Si122": [5.15, -2.65, 1.33], "Si96": [-4.04, 1.53, -4.19]}, "PBEsol's initial-state changes of the near atoms' lines, with no hole, eV": {"Si5 2p": 0.39, "O238 1s": -0.09, "O226 1s": 0.05, "Si120 2p": 0.45, "Si111 2p": 0.09, "Si153 2p": 0.11, "Si128 2p": -0.07, "Si109 2p": 0.07, "O215 1s": 0.0, "O211 1s": 0.01, "O256 1s": -0.05, "Si107 2p": -0.12, "Si127 2p": -0.16, "O202 1s": -0.07, "O254 1s": -0.06, "Si168 2p": -0.09, "Si1 2p": 0.0, "O221 1s": -0.03, "Si115 2p": -0.25, "Si122 2p": -0.01, "Si96 2p": -0.04}}], "agreement_of_the_functionals_on_the_changes": {"margin": 0.1, "all methods": {"on_each_atom's_sign": {"agree": 2, "disagree": 0, "too_close_to_tell": 1}, "on_each_pair's_order": {"agree": 2, "disagree": 0, "too_close_to_tell": 1}}, "r²SCAN against HSE06": {"on_each_atom's_sign": {"agree": 2, "disagree": 0, "too_close_to_tell": 1}, "on_each_pair's_order": {"agree": 2, "disagree": 0, "too_close_to_tell": 1}, "mean_difference": 0.0267, "mean_absolute_difference_as_percent_of_the_mean_size": 4.0, "mean_absolute_difference_in_changes_between_atoms_as_percent_of_their_mean_size": 3.8}, "PBEsol against HSE06": {"on_each_atom's_sign": {"agree": 2, "disagree": 0, "too_close_to_tell": 1}, "on_each_pair's_order": {"agree": 2, "disagree": 0, "too_close_to_tell": 1}, "mean_difference": -0.05, "mean_absolute_difference_as_percent_of_the_mean_size": 7.5, "mean_absolute_difference_in_changes_between_atoms_as_percent_of_their_mean_size": 7.6}}, "median minutes for one hole on 32 CPUs, with each functional starting from the last one's orbitals": {"PBEsol": 4.3, "r²SCAN": 4.6, "HSE06": 20.1}, "run_times": ["single points of the ground state in VASP, in PBEsol, then r²SCAN, then HSE06, 2 runs (257 to 259 atoms): 2,164 to 2,204 s each on 32 vCPUs (AMD EPYC).", "single points with a core hole in VASP, in PBEsol, then r²SCAN, then HSE06, 14 runs (257 to 259 atoms): 1,223 to 2,525 s each on 32 vCPUs (AMD EPYC, Intel Xeon)."]}